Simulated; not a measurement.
{"formula": "Ba2IrIn6", "space_group": "P-3m1", "property": "relaxed structure and formation energy", "method": {"name": "r²SCAN", "program": "dft", "known_error": "On alloys and other crystals with few anions or none in our tests, it missed measured formation enthalpies by 0.05 eV per atom and volumes by 1.5% on average. Its competing phases and elements may have used any of our builds. Put on one zero, their energies agreed within 0.13 meV per atom in nine of ten, but about one magnetic run in fifty ended in another state."}, "notes": ["A learned potential took the relaxation's first steps, and DFT finished it. No distortion of lower symmetry was looked for, except any that an order of spins or orbitals brings, so the crystal may be unstable against one.", "The values with spin–orbit coupling rest on a further run, with no atom moved. All the others leave it out.", "The hull is built from a list of measured and predicted phases of these elements, in the same method. Most of those were relaxed by a learned potential and then loosely by DFT, which in a few left the potential's cell as it was.", "In our tests the cohesive energies of 22 transition metals missed by 0.4 eV per atom on average, and a compound carries its elements' errors in proportion.", "The states at the Fermi level are averaged over about 0.1 eV.", "The formation energy is relative to bcc Ba, fcc Ir and tetragonal In.", "Our list of phases has no other structure of this formula, so none was compared."], "caution": "Some of these results are doubtful; see the notes after them.", "values": {"formation_energy_eV_per_atom": -0.452, "energy_above_hull_meV_per_atom": 89, "cohesive_energy_eV_per_atom": 3.3, "band_gap_eV": 0.0, "states_at_fermi_level_per_eV_per_atom": 0.5, "unenhanced_sommerfeld_coefficient_mJ_per_K2_per_mol_of_atoms": 1.19, "density_g_per_cm3": 7.56, "volume_Å3_per_atom": 28.2, "magnetic_order": "none", "formation_energy_with_spin_orbit_eV_per_atom": -0.454, "band_gap_with_spin_orbit_eV": 0.0, "states_at_fermi_level_with_spin_orbit_per_eV_per_atom": 0.51, "dimensions_of_bonding": 3, "is_polar": false, "nearest_neighbours_Å": {"Ir–In": 2.71, "Ba–In": 3.52}, "neighbours": {"Ba": "12 In (6 at 3.52, 3 at 3.63 and 3 at 3.68 Å)", "Ir": "6 In at 2.71 Å [octahedron, angles 79 to 101°]", "In": "1 Ir at 2.71 Å, 6 In (2 at 3.10, 2 at 3.42 and 2 at 3.51 Å) and 4 Ba (2 at 3.52, 1 at 3.63 and 1 at 3.68 Å)"}, "lowest_mixture_of_other_formulas": [{"formula": "BaIn2", "space_group": "Imma", "share_of_atoms": 0.5, "formation_energy_eV_per_atom": -0.655, "structure_is_from": "the Materials Project"}, {"formula": "Ba2Ir4In13", "space_group": "Cmc2_1", "share_of_atoms": 0.352, "formation_energy_eV_per_atom": -0.427, "structure_is_from": "the Materials Project"}, {"formula": "BaIr2In5", "space_group": "Immm", "share_of_atoms": 0.148, "formation_energy_eV_per_atom": -0.428, "structure_is_from": "Alexandria"}], "energy_above_that_mixture_meV_per_atom": 89}, "structure": {"cell": {"a": 6.939, "c": 6.087}, "sites": [["Ba", "2d", "1/3", "2/3", 0.2015], ["Ir", "1a", 0, 0, 0], ["In", "6i", 0.1645, 0.8355, 0.6964]], "relaxed_in": "r²SCAN", "before_relaxation": {"source": "a calculated one from the Alexandria database", "space_group": "P-3m1", "cell": {"a": 6.983, "c": 6.114}, "sites": [["Ba", "2d", "1/3", "2/3", 0.2036], ["Ir", "1a", 0, 0, 0], ["In", "6i", 0.1667, 0.8333, 0.6991]]}}, "notes_on_the_results": {"notes": ["In a separate calculation of its elastic constants at 0 K, a strain lowered the structure's energy, so it came out mechanically unstable. These values are for it undistorted.", "No lower state came from starting with parallel or opposed spins."]}, "run_times": {"relaxation_and_ground_state": ["The learned potential PET-MAD, first guess at the structure, which DFT may not use (9 atoms): 12 s on 4 vCPUs (AMD EPYC).", "r²SCAN single point, 6 runs (9 atoms): from 5 s (150 k-points, light settings) to 12 s (384 k-points) on 4 vCPUs (AMD EPYC), summing to 50 s.", "r²SCAN single point, 3 runs (18 atoms, spin-polarised, light settings): from 7 s (75 k-points) to 14 s (72 k-points) on 16 vCPUs (AMD EPYC), summing to 33 s.", "r²SCAN relaxation (9 atoms, 180 k-points, 7 steps): 11 s on 16 vCPUs (AMD EPYC).", "r²SCAN single point with band energies (9 atoms, 180 k-points, bands at 114 k-points): 10 s on 16 vCPUs (AMD EPYC).", "r²SCAN single point with density of states (9 atoms, 5×5×5 k-mesh, 10×10×10 k-mesh for the density of states): 8 s on 16 vCPUs (AMD EPYC).", "r²SCAN+SOC single point with density of states (9 atoms, 5×5×5 k-mesh, 10×10×10 k-mesh for the density of states): 33 s on 16 vCPUs (Intel Xeon).", "Together these used 29 vCPU-minutes."]}}